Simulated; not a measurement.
{"material": "amorphous Al₅₅Y₄₀Zr₅ oxide", "nominal_atomic_percent": {"Al": 21.78, "O": 60.4, "Y": 15.84, "Zr": 1.98}, "how_its_cells_were_made": "The learned potential PET-MAD-S 1.6 cooled 6 melts of about 101 atoms (starting temperature 3400 to 3900 K) at 74 to 85 K/ps, with its pressure corrected to DFT's, to 45% of their starting temperature, and then to 300 K in a few ps. VASP, in r²SCAN+rVV10 without spin, then relaxed each glass's atoms and volume at 0 K. Springs kept the hot anions from pairing. So fast a quench leaves more disorder than a real glass has, and the composition may really crystallise or unmix.", "cell": "Number 5 of 6. One cell's values scatter about the glass's.", "atoms_in_the_cell": {"Al": 22, "O": 61, "Y": 16, "Zr": 2}, "structure": {"method": "A learned potential's quench, last relaxed in r²SCAN+rVV10 by our DFT code.", "cubic_cell_side_angstrom": 10.802, "positions_angstrom": {"Al": [[2.43, 2.31, 4.68], [7.55, 2.52, 4.49], [2.36, 0.88, 7.44], [8.83, 2.99, 7.19], [5.82, 0.8, 3.09], [4.97, 4.08, 4.32], [0.71, 6.64, 10.09], [6.81, 1.42, 8.81], [6.31, 6.38, 2.9], [3.39, 3.28, 9.34], [9.01, 8.78, 9.99], [3.01, 5.35, 6.87], [3.69, 7.81, 2.26], [0.28, 4.72, 4.48], [0.62, 4.23, 8.35], [1.87, 5.41, 1.98], [9.2, 3.59, 2.06], [10.11, 0.91, 8.39], [3.7, 2.79, 1.76], [0.62, 9.92, 10.52], [9.85, 8.71, 7.38], [10.4, 9.69, 2.3]], "O": [[3.03, 7.11, 6.53], [8.37, 1.42, 7.93], [3.2, 6.4, 1.38], [6.27, 4.9, 9.47], [5.95, 6.43, 0.98], [6.9, 0.88, 4.59], [6.11, 9.26, 5.95], [3.05, 1.24, 1.04], [7.86, 2.66, 2.75], [8.52, 7.31, 0.12], [6.82, 6.28, 4.67], [5.08, 7.59, 3.28], [0.59, 0.72, 7.09], [2.12, 3.7, 1.73], [2.58, 8.45, 3.48], [4.21, 3.65, 0.09], [8.98, 2.64, 5.48], [4.5, 0.2, 4.03], [10.52, 8.18, 3.13], [9.87, 4.7, 3.17], [3.67, 3.05, 3.69], [0.57, 6.04, 0.94], [10.52, 5.55, 9.11], [5.36, 2.08, 2.0], [0.04, 8.29, 10.02], [6.27, 3.41, 5.28], [8.06, 4.55, 7.41], [3.92, 4.67, 8.29], [9.44, 9.74, 0.78], [9.51, 10.74, 3.41], [5.9, 2.55, 7.81], [7.11, 1.9, 10.46], [1.67, 0.81, 4.09], [3.13, 1.57, 8.92], [8.45, 4.64, 0.85], [5.65, 4.72, 2.85], [9.07, 8.67, 5.8], [7.32, 9.48, 10.05], [3.28, 10.16, 7.18], [10.29, 2.9, 8.13], [1.48, 4.65, 6.91], [1.56, 5.71, 3.71], [4.22, 9.18, 1.19], [7.68, 7.68, 2.75], [1.03, 10.19, 1.43], [1.69, 3.68, 9.62], [0.05, 0.74, 9.98], [2.15, 9.82, 9.62], [3.17, 1.87, 6.21], [0.84, 3.09, 4.76], [5.73, 0.07, 8.44], [6.84, 10.44, 2.24], [4.34, 5.02, 5.72], [9.52, 9.97, 8.52], [2.29, 6.78, 9.35], [4.55, 8.3, 9.15], [0.74, 8.41, 7.05], [6.17, 6.63, 7.24], [10.33, 5.99, 5.43], [8.65, 7.6, 8.23], [10.06, 2.27, 1.38]], "Y": [[5.0, 7.38, 5.45], [8.36, 5.63, 9.59], [4.35, 6.19, 10.22], [6.34, 3.79, 0.83], [6.57, 8.54, 1.03], [9.49, 6.61, 1.99], [5.08, 0.57, 6.19], [2.86, 10.49, 2.7], [1.02, 7.6, 4.85], [4.08, 10.58, 10.1], [8.36, 6.44, 6.12], [7.74, 9.46, 4.25], [10.58, 1.15, 4.97], [8.37, 0.84, 1.1], [6.48, 8.76, 8.14], [1.14, 2.21, 0.39]], "Zr": [[5.9, 4.5, 7.4], [2.52, 8.43, 8.11]]}}, "density": {"method": "The volume that VASP's r²SCAN+rVV10 gave after the learned potential's quench.", "known_error": "It was 4% from the measured density (root mean square) in 45 oxide glasses and dense films.", "g_per_cm3": 4.18}, "thermal_conductivity": {"method": "Calculated by the harmonic theory of Allen and Feldman, in r²SCAN+rVV10 without spin, by our plane-wave PAW DFT code. That relaxed the cell's atoms again at its volume, to 0.003 eV/Å, and found its force constants by perturbation theory, at 500 eV and Γ. They were interpolated to 4×4×4 wavevectors, with the long-ranged forces of the Born charges. A mode's diffusivity sums its couplings to the others by the heat flux, and we gave that sum's delta function a Gaussian's standard deviation of 1.2 meV, which is four spacings of the lower half of the modes. The modes have Bose–Einstein statistics, and the structure is frozen at every temperature. Anharmonicity, the long free paths of sound waves, any electrons' heat and a film's interfaces are left out.", "known_error": "It usually reads low, and it failed its check on films. For about 55 bulk oxide glasses at room temperature, it gave a median 0.8 of the measured value, and 0.65 to 1.1 for eight in ten. About a quarter of those were measured as diffusivities, which we multiplied by our own heat capacities. For 19 oxide and nitride films the median was 0.8 too, but that range was 0.5 to 1.6, and it predicted the changes between one laboratory's films no better than assuming none. In–Zn and In–Ga–Zn oxides read 0.45 to 0.75, and no oxide of Hf or Zr could be checked. Other temperatures are nearly unchecked, and the cold values can be much lower still, as Si₃N₄'s was at 100 K.", "at_300_k_w_per_m_k": 1.04, "along_x_y_and_z_at_300_k_w_per_m_k": [1.09, 0.979, 1.04], "by_temperature_w_per_m_k": {"100 K": 0.493, "150 K": 0.703, "200 K": 0.854, "250 K": 0.961, "300 K": 1.04, "400 K": 1.14, "500 K": 1.19, "600 K": 1.22}}, "dielectric_response": {"method": "Perturbation theory in r²SCAN+rVV10 by our DFT code, on a shifted 2×2×2 mesh, with the ions' part from the harmonic modes at Γ. One soft mode can dominate that part in a cell.", "known_error": "These weren't themselves checked against measurements. In 356 oxide cells both constants were a median 2% above those of a method in VASP, whose static constant erred by about 25% against measured oxides. That one was 1.6 to 1.8 times too high for five of nine films with much La or Zr, and only 0.4 to 0.6 of the four highest measured constants, those of Nb₂O₅, SrTa₂O₆, LaLuO₃ and a bismuth borate.", "electronic_dielectric_constant": 3.36, "static_dielectric_constant": 14.4, "mean_born_charges_e": {"Al": 2.75, "O": -2.11, "Y": 3.67, "Zr": 4.88}}, "run_times": ["r²SCAN+rVV10 relaxation, perturbation theory with a field and Allen–Feldman sums in our DFT code (101 atoms): 457 s on 16 vCPUs (AMD EPYC)."]}